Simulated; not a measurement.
{"formula": "Y3Cu", "space_group": "Cmcm", "property": "orbital make-up of the electronic states", "method": {"name": "r²SCAN, with Löwdin's projections of the states", "program": "our DFT code", "known_error": "In our tests on 61 crystals, our DFT code and VASP agreed within 0.05 eV on a centre and 1 point on a share nine times in ten, but another choice of orbitals often changes a share by 10 to 60% of itself, and typically moves a centre by 0.1 eV, or by 0.3 for an early metal's d and 0.7 for a metal's p."}, "notes": ["Our DFT code projects the states on free atoms' orbitals, made orthogonal by Löwdin's method, and our own script averages over energy, so counts and shares are approximate.", "A shell's centre is the mean energy of the middle 80% of its filled states, over all its element's atoms, and its marks are the means around their 10% and 90% points. Its count includes its share of the bonds, so a formally empty shell has one too.", "Energies are from the Fermi level, and states are counted down to −12 eV, or −17 for Y 4d. A shell may have gaps between its marks, so its centre is a mean and needn't be a level. Weight in a distant band can pull a mark far out, and the centre too.", "Densities of states are of both spins, and are converged to about 5%, except beside narrow peaks and in dips. Those at the Fermi level are averaged over about 0.1 eV, so beside a steep edge they take in its tail.", "The rest of the states lies in shells that aren't named, such as most elements' outer s, or in no orbital, as between the atoms. Most metals' empty p shells aren't projected on, so their neighbours' counts and shares take in part of that weight.", "The d shell of Y is wide enough to take in part of the neighbours' states, so its weight in the filled states and at the Fermi level can be too high.", "The remaining notes are on the crystal's structure and ground state.", "r²SCAN can give a metal moments that are too large, or that the real one lacks, and can choose the wrong order."], "structure": {"cell": {"a": 3.679, "b": 12.304, "c": 9.798}, "sites": [["Y", "4c", 0, 0.0769, 0.25], ["Y", "8f", 0, 0.3637, 0.0677], ["Cu", "4c", 0, 0.7589, 0.25]], "relaxed_in": "r²SCAN", "starting_structure": "a calculated one from the Alexandria database"}, "values": {"filled_shells": {"Y 4d": {"electrons_per_atom": 2.1, "centre_eV": -1.25, "lower_mark_eV": -3.4, "upper_mark_eV": -0.2}, "Cu 3d": {"electrons_per_atom": 9.7, "centre_eV": -3.4, "lower_mark_eV": -3.6, "upper_mark_eV": -3.2}}, "states_at_the_fermi_level_per_eV_per_atom": 0.82, "mean_states_per_eV_per_atom_in_ranges_from_the_fermi_level": {"−1.5 to 0 eV": 0.87, "−0.3 to 0 eV": 0.88, "0 to 0.3 eV": 1.04, "0 to 1.5 eV": 1.16}, "shares_at_the_fermi_level_percent": {"Y 4d": 80, "Cu 3d": 2, "the rest": 18}, "states_at_the_fermi_level_per_eV_per_atom_of_its_element": {"Y 4d": 0.87, "Cu 3d": 0.081}}, "ground_state": {"method": "r²SCAN", "program": "our DFT code", "energy_above_hull_meV_per_atom": 32, "magnetic_order": "antiferromagnetic"}, "notes_on_the_results": {"notes": ["Within 1.5 eV of the Fermi level the density of states, per eV and atom and averaged over about 0.1 eV, is highest (1.39) at +0.95 eV. Within 1.5 eV of the Fermi level it is lowest (0.55) at −1.15 eV.", "The remaining notes are on the crystal's structure and ground state.", "Another structure of this formula, one from Alexandria in space group Pnma, lies 20 meV per atom below the crystal."]}, "run_times": {"this_property": ["Our DFT code, r²SCAN single point with density of states (16 atoms, 120 k-points, 756-point k-mesh for the density of states, spin-polarised): 2.6 min on 16 vCPUs (AMD EPYC)."]}}